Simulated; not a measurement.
{"formula": "PbGa2I6", "space_group": "R3", "property": "electric field gradients and quadrupole couplings", "method": {"name": "r²SCAN+rVV10", "program": "dft", "known_error": "In our tests on 74 crystals, 83 quadrupole couplings of various elements lay typically 10% from the measured ones, and within 25% four times in five, though small ones can be far off."}, "notes": ["The gradients are for atoms at rest. Vzz is the tensor's principal value of largest size. A coupling is the size of eQVzz/h, for the isotope's tabulated quadrupole moment Q (Stone, IAEA, INDC(NDS)-0833, 2021). A site's number counts its element's sites in the structure's order.", "Spin–orbit coupling is left out, which can move the gradients at and beside Pb and I. In our tests it moved some heavy elements' by next to nothing, and Bi's in Bi₂Se₃ by over half.", "We haven't compared a gradient at Pb with measurement, so the known error doesn't cover it.", "The remaining notes are on the crystal's structure and ground state.", "Without spin–orbit coupling, the gap in r²SCAN+rVV10 of a halide of Tl or Pb is typically about 10% too narrow.", "With spin–orbit coupling a gap in r²SCAN+rVV10 is usually too narrow, so it needn't be nearer the real one than the gap without."], "caution": "Some of these results are doubtful; see the notes after them.", "values": {"sites": {"Pb": {"Vzz_1e21_V_per_m2": -3.63, "asymmetry": 0.0}, "Ga1": {"Vzz_1e21_V_per_m2": -8.23, "asymmetry": 0.0, "isotope": "69Ga", "quadrupole_coupling_size_MHz": 34.0, "highest_NQR_line_MHz": 17.0}, "Ga2": {"Vzz_1e21_V_per_m2": -8.24, "asymmetry": 0.0, "isotope": "69Ga", "quadrupole_coupling_size_MHz": 34.1, "highest_NQR_line_MHz": 17.0}, "I1": {"Vzz_1e21_V_per_m2": 41.1, "asymmetry": 0.84, "Vzz_axis": "towards a neighbouring Ga", "isotope": "127I", "quadrupole_coupling_size_MHz": 684, "highest_NQR_line_MHz": 185}, "I2": {"Vzz_1e21_V_per_m2": 41.2, "asymmetry": 0.83, "Vzz_axis": "towards a neighbouring Ga", "isotope": "127I", "quadrupole_coupling_size_MHz": 686, "highest_NQR_line_MHz": 186}}}, "structure": {"cell": {"a": 7.385, "c": 23.118}, "sites": [["Pb", "3a", 0, 0, 0], ["Ga", "3a", 0, 0, 0.2811], ["Ga", "3a", 0, 0, 0.3844], ["I", "9b", 0.0009, 0.338, 0.0911], ["I", "9b", 0.0017, 0.6656, 0.9082]], "relaxed_in": "r²SCAN+rVV10", "starting_structure": "a calculated one from the Alexandria database"}, "ground_state": {"method": "r²SCAN+rVV10", "program": "dft", "energy_above_hull_meV_per_atom": 0, "magnetic_order": "none"}, "notes_on_the_results": {"notes": ["By Löwdin's projections, I1's p orbital along the axis of Vzz holds 1.52 electrons, and the two across it 1.83 each on average; I2's p orbital along the axis of Vzz holds 1.52 electrons, and the two across it 1.83 each on average. These counts move charge from anions to cations, so they compare only between sites with like neighbours, and to about 0.03 electron. In our tests such counts followed large changes of a gradient, but not always those of about 10%.", "Where the asymmetry is near 1, Vzz's sign and axis say little."]}, "run_times": {"this_property": ["r²SCAN+rVV10 single point with electric field gradients (9 atoms, 100 k-points): 52 s on 4 vCPUs (Intel Xeon).", "r²SCAN+rVV10 single point (9 atoms, 100 k-points): 63 s on 4 vCPUs (Intel Xeon).", "Together these used 7.7 vCPU-minutes."]}}